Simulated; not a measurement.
{"formula": "Eu2GeS4", "space_group": "P2_1/m", "property": "relaxed structure and formation energy", "method": {"name": "r²SCAN", "program": "dft", "known_error": "On compounds other than oxides and halides in our tests, it missed measured formation enthalpies by 0.06 eV per atom and volumes by 1.6% on average. Its competing phases and elements may have used any of our builds. Put on one zero, their energies agreed within 0.13 meV per atom in nine of ten, but about one magnetic run in fifty ended in another state."}, "notes": ["A learned potential took the relaxation's first steps, and DFT finished it. No distortion of lower symmetry was looked for, except any that an order of spins or orbitals brings, so the crystal may be unstable against one.", "The hull is built from a list of measured and predicted phases of these elements, in the same method. Most of those were relaxed by a learned potential and then loosely by DFT, which in a few left the potential's cell as it was.", "A label such as Eu1 counts that element's sites, in the structure's order.", "A real form can lie above another if it is made at high pressure or temperature. DFT can also misrank two forms, as r²SCAN puts rutile above anatase, and hcp Co above bcc.", "r²SCAN can make the volume of a compound of divalent Eu 5% too small.", "r²SCAN can choose the wrong magnetic order, or give one to a crystal that really has none."], "structure": {"cell": {"a": 6.674, "b": 6.657, "c": 8.076, "beta": 107.93}, "sites": [["Eu", "2e", 0.2217, 0.25, 0.0547], ["Eu", "2e", 0.2606, 0.25, 0.5651], ["Ge", "2e", 0.7684, 0.25, 0.1973], ["S", "2e", 0.5773, 0.25, 0.3778], ["S", "2e", 0.5898, 0.25, 0.9173], ["S", "4f", 0.0072, 0.0041, 0.7427]], "relaxed_in": "r²SCAN", "before_relaxation": {"source": "a calculated one from the Materials Project", "space_group": "P2_1/m", "cell": {"a": 6.681, "b": 6.649, "c": 8.082, "beta": 107.9}, "sites": [["Eu", "2e", 0.2233, 0.25, 0.0554], ["Eu", "2e", 0.2611, 0.25, 0.565], ["Ge", "2e", 0.7691, 0.25, 0.1971], ["S", "2e", 0.5786, 0.25, 0.3779], ["S", "2e", 0.5903, 0.25, 0.9176], ["S", "4f", 0.0072, 0.0044, 0.743]]}}, "values": {"formation_energy_eV_per_atom": -1.588, "energy_above_hull_meV_per_atom": 7, "cohesive_energy_eV_per_atom": 4.45, "band_gap_eV": 0.23, "gap_is_direct": false, "least_direct_gap_eV": 0.26, "density_g_per_cm3": 4.91, "volume_Å3_per_atom": 24.38, "magnetic_order": "ferromagnetic", "kind_of_order_is_decided_in_this_method": true, "net_moment_μB_per_formula_unit": 14.0, "dimensions_of_bonding": 3, "is_polar": false, "nearest_neighbours_Å": {"Ge–S": 2.21, "Eu–S": 2.94}, "neighbours": {"Eu1": "8 S (6 at 2.94 to 3.07 and 2 at 3.54 Å) and 2 Ge at 3.47 and 3.55 Å [1 more S at 4.02 Å]", "Eu2": "8 S (6 at 2.95 to 3.08 and 2 at 3.49 Å)", "Ge": "4 S at 2.21 Å [GeS₄ tetrahedron, angles 100 to 116°]", "S1": "1 Ge at 2.21 Å and 4 Eu (1 at 2.94, 1 at 2.95 and 2 at 3.49 Å)", "S2": "1 Ge at 2.21 Å and 4 Eu (1 at 2.99, 1 at 3.01 and 2 at 3.54 Å)", "S3": "1 Ge at 2.21 Å and 4 Eu at 2.98 to 3.08 Å"}, "lowest_mixture_of_other_formulas": [{"formula": "EuGeS3", "space_group": "P-1", "share_of_atoms": 0.714, "formation_energy_eV_per_atom": -1.243, "structure_is_from": "the Materials Project"}, {"formula": "EuS", "space_group": "Fm-3m", "share_of_atoms": 0.286, "formation_energy_eV_per_atom": -2.456, "structure_is_from": "the Materials Project"}], "energy_above_that_mixture_meV_per_atom": 1}, "measured": ["Measured: density 4.8 g/cm³ (Sr2GeS4 type, X-ray density).", "Measured: volume 24.56 Å³/atom (diffraction)."], "notes_on_the_results": {"notes": ["Through its 8 S, Eu1 shares faces with 2 Eu, edges with 6 Eu and 4 Ge, and corners with 6 Eu. Through its 8 S, Eu2 shares faces with 2 Eu, edges with 6 Eu and 3 Ge, and corners with 6 Eu and 2 Ge. Through its 4 S, Ge shares edges with 7 Eu, and corners with 2 Eu.", "The formation energy is relative to distorted bcc Eu (antiferromagnetic in r²SCAN), diamond Ge and orthorhombic S₈.", "The crystal lies 7 meV per atom above another structure of this formula, one from the Materials Project in space group P2_1. That structure has a formation energy of −1.595 eV per atom and 24.6 Å³ per atom, and is listed with 14 atoms in its primitive cell. On its own mesh of k-points, that structure's gap is 0.4 eV in r²SCAN (a full calculation may find another magnetic order, and a gap that differs by about 1 eV). The Materials Project or the COD lists a sample in that space group.", "The relaxed crystal is itself among the listed phases, one from the Materials Project, and the Materials Project or the COD lists a sample in its space group.", "The band gap is indirect, from Γ to the zone-boundary point k = (0.5, 0, 0). Both edges of the gap belong to the majority spin. The least direct gap within one spin lies at the zone-boundary point k = (0.5, 0, 0). r²SCAN puts europium's filled 4f states too high, so the real gap may be much wider than r²SCAN's. Here k is in the reciprocal axes of the conventional cell."]}, "run_times": {"relaxation_and_ground_state": ["The learned potential PET-OMat, first guess at the structure, which DFT may not use (14 atoms): 9 s on 4 vCPUs (AMD EPYC).", "r²SCAN single point (14 atoms, 30 k-points, spin-polarised): 20 s on 4 vCPUs (AMD EPYC).", "r²SCAN single point, 35 runs (spin-polarised): from 8 s (14 atoms, 60 k-points, light settings) to 48 s (28 atoms, 60 k-points) on 16 vCPUs (AMD EPYC), summing to 9.6 min.", "r²SCAN relaxation (14 atoms, 60 k-points, spin-polarised, 6 steps): 19 s on 16 vCPUs (AMD EPYC).", "r²SCAN single point with band energies, 3 runs (14 atoms, 120 k-points, spin-polarised): from 14 s (bands at 10 k-points) to 35 s (bands at 129 k-points) on 16 vCPUs (AMD EPYC), summing to 67 s.", "Together these used 3.0 vCPU-hours."]}}